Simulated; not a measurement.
{"formula": "TmRh3C", "space_group": "Pm-3m", "property": "Seebeck coefficient against doping and temperature", "of": {"carriers": "electrons"}, "method": {"name": "Boltzmann equation at a constant relaxation time, on HSE06's bands without spin–orbit coupling, as our own script fitted them to its levels and r²SCAN's", "program": "Our DFT code and BoltzTraP2 26.3.1", "known_error": "In our tests on five undoped semimetals at 300 K, it had the wrong sign in two, and missed the measured coefficients by 8 to 79 μV/K, while it gave another, Fe₂VAl, a false gap of about 1 eV. In later tests with our DFT code on ScAs and WSi₂, whose bands overlap by over 1 eV, it had the right signs, and missed their small coefficients by up to 7 μV/K. Our only test on a doped crystal whose bands overlap by over 0.1 eV in r²SCAN was Cu₃SbSe₄, which is really a semiconductor, and there it missed measured coefficients by up to 370 μV/K. Those tests were with spin–orbit coupling."}, "notes": ["Each mass is that of one parabolic band with as many electrons and the same conductivity or Seebeck coefficient. Those are of the electrons alone, and count the undoped crystal's own among them.", "While one sign of carrier conducts, the coefficient depends on how the relaxation time changes with energy, and not on its length. The second set of values has scattering in proportion to the density of states, which in doped crystals missed measurements by more, nearly always falling short, and sometimes had the wrong sign. Among undoped semimetals it had the measured sign in CoSi, NbP, NbAs, TaAs and ScAs, but on r²SCAN's bands not in Fe₂VAl.", "Doping only moves the Fermi level in the static crystal's bands, which is crude at 10²¹ per cm³. Phonon drag and polarons are left out, and whether the crystal can be so doped or so heated isn't calculated.", "The remaining notes are on the crystal's structure and ground state.", "Tm is calculated as trivalent, with its 4f electrons held in the core, so their moment and levels are left out. Its PAW file is pslibrary's, regenerated with an added f projector that was set by agreement with VASP."], "caution": "Some of these results are doubtful; see the notes after them.", "values": {"net_doping_per_cm3": [1e+18, 1e+19, 1e+20, 1e+21], "seebeck_coefficient_microvolt_per_K": {"300 K": [-6, -6, -7, -12], "600 K": [-5, -6, -9, -22], "900 K": [9, 8, 3, -28]}, "seebeck_coefficient_with_scattering_by_density_of_states_microvolt_per_K": {"300 K": [14, 13, 12, 1], "600 K": [14, 14, 14, 6], "900 K": [9, 10, 11, 12]}, "conductivity_over_relaxation_time_1e18_per_ohm_m_s": {"300 K": [70, 71, 72, 90], "600 K": [73, 73, 74, 90], "900 K": [79, 79, 80, 91]}, "undoped_seebeck_coefficient_microvolt_per_K": {"300 K": -6, "600 K": -5, "900 K": 9}, "undoped_seebeck_coefficient_with_scattering_by_density_of_states_microvolt_per_K": {"300 K": 14, "600 K": 14, "900 K": 9}, "undoped_conductivity_over_relaxation_time_1e18_per_ohm_m_s": {"300 K": 70, "600 K": 73, "900 K": 79}, "undoped_carriers_of_each_sign_per_cm3": {"300 K": 4.7e+20, "600 K": 4.9e+20, "900 K": 5.6e+20}, "fermi_level_above_the_conduction_band_bottom_eV": {"300 K": [0.18, 0.19, 0.2, 0.36], "600 K": [0.18, 0.18, 0.2, 0.35], "900 K": [0.18, 0.18, 0.19, 0.34]}, "conductivity_mass_in_electron_masses": {"300 K": [0.67, 0.67, 0.67, 0.7], "600 K": [0.68, 0.68, 0.68, 0.71], "900 K": [0.69, 0.69, 0.7, 0.73]}, "seebeck_mass_in_electron_masses": {"300 K": [1.1, 1.1, 1.1, 1.2], "600 K": [1.2, 1.2, 1.2, 1.2], "900 K": [1.2, 1.2, 1.2, 1.2]}, "highest_power_factor_over_relaxation_time_1e10_W_per_m_K2_s": {"300 K": 1.3, "600 K": 4.5, "900 K": 6.9}, "doping_at_that_power_factor_per_cm3": {"300 K": 1e+21, "600 K": 1e+21, "900 K": 1e+21}, "seebeck_coefficient_at_that_power_factor_microvolt_per_K": {"300 K": -12, "600 K": -22, "900 K": -28}, "overlap_of_these_bands_eV": 1.15}, "structure": {"cell": {"a": 4.122}, "sites": [["Tm", "1a", 0, 0, 0], ["Rh", "3c", 0, 0.5, 0.5], ["C", "1b", 0.5, 0.5, 0.5]], "relaxed_in": "r²SCAN", "starting_structure": "a calculated one from the Materials Project"}, "ground_state": {"method": "r²SCAN", "program": "our DFT code", "energy_above_hull_meV_per_atom": 30, "magnetic_order_without_4f_moments": "none"}, "notes_on_the_results": {"notes": ["The bands are r²SCAN's, corrected by a fit to HSE06's own levels at 78 k-points. Near the edges the fit misses a point that is left out of it by about 15 meV, on average.", "The bands have an overlap of 1.15 eV, against an overlap of 1.09 eV in r²SCAN. A narrow gap or an overlap can change much with the method, and these results with it. The 4f electrons of Tm are held in the core. That leaves out their moments, which would scatter the carriers, and their levels, which may lie in the gap and trap them.", "Within 0.3 eV of their bottom, the conduction bands have minima at Γ (one valley, shared by 2 bands).", "These bands leave out spin–orbit coupling, which our DFT code can't give with the PAW files that we made to hold 4f in the core. It would change the coefficient wherever it splits or moves a band's edge, and may well split the electrons', which several bands share. In VASP's r²SCAN, the bands have an overlap of 0.85 eV with it, and an overlap of 1.09 eV without.", "BoltzTraP2 interpolated the bands from 640 k-points that symmetry leaves distinct, and misses further points in and around the overlap by about 5 meV.", "If the real crystal has a gap, even HSE06 may leave it too narrow or closed, since the structure was relaxed without one, which can move the bonds that set it.", "The undoped crystal's own electrons and holes change the coefficient by 10 μV/K or more up to 10²¹ per cm³ at 300 K, up to 10²¹ at 600 K and up to 10²¹ at 900 K, and the second set's often at heavier doping and lower temperature too. Those values, of which some even have their sign reversed, hang on the overlap, and on giving electrons and holes the same relaxation time.", "The undoped values hang on the overlap, and the coefficient above all on the assumption that electrons and holes have the same relaxation time. At 300 and 600 K the two sets disagree even in its sign, so the bands alone don't settle it.", "The highest power factor is sought among the dopings of 10¹⁷ to 10²¹ per cm³ that give the coefficient the carriers' own sign, and leave the Fermi level within 0.5 eV of the overlap. At 300, 600 and 900 K it is still rising at one of those limits. At 300, 600 and 900 K its coefficient is under 100 μV/K in size, so the carriers' own conduction of heat would leave a poor thermoelectric."]}, "run_times": {"this_property": ["Our DFT code, r²SCAN single point with band energies, 8 runs (5 atoms, 686 k-points): from 6 s (bands at 10 k-points) to 13 s (bands at 249 k-points) on 4 vCPUs (AMD EPYC), summing to 73 s.", "Gaussian-process model of a hybrid's correction to the bands, 4 runs: 1 to 2 s each on 4 vCPUs, summing to 6 s.", "Our DFT code, HSE06 single point with band energies, 3 runs (5 atoms, 5×5×5 k-mesh, light settings): from 2.1 min (bands at 20 k-points) to 3.1 min (bands at 28 k-points) on 16 vCPUs (AMD EPYC), summing to 8.2 min.", "BoltzTraP2, band interpolation and Boltzmann transport (5 atoms, 9 bands, 640 irreducible k-points): 59 s on 4 vCPUs (AMD EPYC).", "BoltzTraP2, band interpolation and search for valleys (5 atoms, 9 bands, 640 irreducible k-points): 49 s on 4 vCPUs (AMD EPYC).", "Together these used 2.4 vCPU-hours."]}}